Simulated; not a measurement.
{"fragment": "SiBrCH3", "formula": "SiCH3Br", "face": "W(110)", "about": "Part of a network of reactions for the thermal atomic layer deposition of W on itself. The slab was cut from the crystal at rev-vdW-DF2's lattice (a = 3.172 Å), and is 6.7 Å thick, with its lowest 50% of atoms held. In rev-vdW-DF2's tests of this slab with Cl, CO and an adatom, a finer k-mesh than the energies' moved an energy of adsorption by up to 0.04 eV (2.1%), a wider cell (where the site was the same) by 0.010 eV (0.5%), and more held layers by 0.02 eV (0.8%), where the percentages are of those energies' mean size.", "method": "Plane-wave PAW DFT. rev-vdW-DF2 made the structures and vibrations, from starts that learned potentials proposed, and r²SCAN+rVV10, optB88-vdW and RPBE are single points on those structures. optB88-vdW is close kin to rev-vdW-DF2, so their agreement shows little, and RPBE has no dispersion, so it binds large fragments too weakly. A star marks what is adsorbed. Each fragment is alone in its cell on a clean face, where a film that grows is crowded and rough. Energies are electronic, with no zero-point energy unless they say so. The slab is W64, with its lowest 32 atoms held, in a cell of 1.14 nm² by 27.5 Å, with a dipole correction. Its k-mesh is 3×3 for structures and 3×3 for energies, which are extrapolated from a Gaussian smearing of 0.2 eV. Each energy had a search for lower electronic states. rev-vdW-DF2's also tested for a magnet, and the other methods have spin only where it found one. Free molecules and solids were relaxed in rev-vdW-DF2 too, in cells and meshes of their own, and each method has one cutoff for them and the slab. Atoms count as bonded within 1.22 times the sum of their covalent radii plus 0.1 Å, and hollows of different stacking aren't told apart. Wavenumbers are with the slab held still, so by the reduced mass the stretch of a bond to one of its atoms is too low, by up to about half where that atom is much the lighter.", "search": "The learned potential PET-MAD relaxed 112 starts, which were made by docking it at random sites. It then tried 64 changes to the lowest. Another learned potential relaxed 144 more starts. DFT relaxed 4 of the proposed structures.", "known_errors": ["Against 9 binding energies of H, O and small molecules on Ru, Rh and Ir, derived from measurements, the mean absolute error was 0.33 eV (29% of the mean size) in rev-vdW-DF2, 0.49 (43%) in r²SCAN+rVV10, 0.33 (29%) in optB88-vdW and 0.29 (25%) in RPBE. In rev-vdW-DF2, all of them were too strong. RPBE's error is mostly that of NH₃ and two alkanes, which it binds too weakly or not at all. In rev-vdW-DF2, 7 differences between them of over 0.2 eV (0.61 on average) were 25% off, and 100% had the right sign. So rev-vdW-DF2 missed our pass mark (0.2 eV and 25%, with differences under 50% off and 85% right in sign). Trends between faces are barely tested. No measured case had a halogen, a precursor or a large ligand, or was on Mo or a compound.", "A random 75 early fragments were searched again, about three times as hard and from another seed. In rev-vdW-DF2 that found a state over 0.1 eV lower (3% of a mean formation energy) in 6 of them, by at most 0.8 eV. The larger ones among them had had about 50 to 65 starts on PET-MAD, where later ones have 112."], "first_starts_that_became_something_else_on_PET-MAD": {"SiCH3* + Br*": 110}, "formation_energy_eV": {"reaction": "CH4(g) + SiH4(g) + HBr(g) → SiBrCH3* + 3 H2(g)", "rev-vdW-DF2": 0.41, "r²SCAN+rVV10": 0.57, "optB88-vdW": 0.39, "RPBE": 1.44, "range": "1.05 eV, 149% of their mean size (0.18 eV without RPBE)", "signs": "agree"}, "in_rev-vdW-DF2": {"bonded": "Br to 1 W", "bonds_to_the_slab_Å": {"Br6–W(s)": [2.71]}, "own_bonds_Å": {"C1–H2": 1.14, "C1–H3": 1.1, "C1–H4": 1.14, "C1–Si5": 1.88, "Si5–Br6": 2.38}, "bader_charge_e": -0.19, "bader_charges_e": {"C1": -0.84, "H2": 0.01, "H3": 0.05, "H4": 0.01, "Si5": 1.16, "Br6": -0.58}, "work_function_eV": {"clean": 5.02, "with_it": 4.5}, "d_band_centre_of_the_bonded_atoms_when_clean_eV": 0.0, "largest_move_of_a_slab_atom_Å": 0.08, "wavenumbers_cm-1": "27 50 55 106 130 149 235 292 295 641 673 724 1097 1300 1315 2503 2533 3013", "structure_Å": "C1 0.00 0.00 2.78; H2 -0.66 0.67 2.14; H3 -0.59 -0.85 3.15; H4 0.86 -0.39 2.14; Si5 0.73 1.04 4.17; Br6 1.85 2.62 2.78; W(s) 1.75 2.48 0.08"}, "doubts": ["Some of these results are doubtful; see the notes after them."], "notes_on_the_results": {"doubts": ["In DFT 3 of its 4 starts didn't stay whole, and the lowest of those became SiCH3* + Br*, so this minimum may be a high and short-lived one, whose energy is no guide to how strongly the face binds it."]}, "run_times": ["a search for a fragment's poses with the learned potential PET-MAD (70 atoms): 524 s on 16 vCPUs (Intel Xeon).", "relaxations with a learned potential, and not DFT (70 atoms): 32 s on one shared H100.", "rev-vdW-DF2 relaxation of a slab, 5 runs (64 to 70 atoms): 78 to 1,378 s each on 16 vCPUs (AMD EPYC, Intel Xeon).", "rev-vdW-DF2 single point on a slab, with a search for lower electronic states, 3 runs (64 to 70 atoms): 57 to 354 s each on 16 vCPUs (AMD EPYC, Intel Xeon).", "r²SCAN+rVV10 single point on a slab, with a search for lower electronic states, 2 runs (64 to 70 atoms): 232 to 254 s each on 16 vCPUs (AMD EPYC, Intel Xeon).", "optB88-vdW single point on a slab, with a search for lower electronic states, 2 runs (64 to 70 atoms): 48 to 58 s each on 16 vCPUs (AMD EPYC).", "RPBE single point on a slab, with a search for lower electronic states, 2 runs (64 to 70 atoms): 58 to 60 s each on 16 vCPUs (AMD EPYC, Intel Xeon).", "rev-vdW-DF2 force constants of an adsorbate by finite differences in the DFT code (70 atoms): 1,543 s on 16 vCPUs (AMD EPYC)."]}